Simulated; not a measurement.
{"material": "amorphous SiO₂/largely crystalline HfO₂ with an oxide layer of 75% Gd and 25% V", "family": "dipole layers between amorphous silica and largely crystalline hafnia", "design": {"dopant": "V", "codopant": "Gd", "share": 75}, "added_cations_1e14_per_cm2": {"Gd": 5.44, "V": 1.81}, "method": "Learned potentials made this structure. NEP89 quenched the two films, and PET-MAD relaxed them, and then, with every mass set to 25 u, melted the middle of the stack at 5000 K, held it at 3200 K for 4.5 ps, cooled it to 1400 K in 9 ps and then to 100 K, and relaxed it. r²SCAN in VASP at 420 eV (PAW, Γ point, dipole correction) then relaxed it for up to 12 steps, towards 0.12 eV/Å. Atoms tagged 0 stayed where the potentials put them, and those tagged 2 moved as one body. A threshold shift is the vacuum step of a blank, which is the same stack with a layer of HfO₂, less this stack's. The learned potential is poor for open 4f shells, so it melted Y in place of Gd, and only the DFT relaxation tells the two apart. There Gd is trivalent, with its 4f electrons held in the core, so their levels are left out of the gap. Our DFT code has no PAW file of Eu, Gd or Yb with 4f in the core, so VASP calculated these cells. The undoped ones are our DFT code's.", "check_against_measurements": "This method missed its check: for six elements, differences between mean shifts were 0.32 V off, where 0.25 was allowed and predicting no change gives 0.44. That supports a large change's direction, and not its size. The other quantities are unchecked. Measured with Gd alone, in other stacks: about −0.35 V from a cap of unknown dose, though +0.11 V without the gate's silicon overlayer (Caraveo-Frescas et al., Applied Physics Letters, 2012). No measured shift was compared for V.", "limits": "There is no silicon channel, gate metal or fixed charge, and the layer was put at the interface by hand. The potentials have no explicit long-range electrostatics. PET-MAD's energies favour large dipoles more than r²SCAN's do, so it probably exaggerates differences between layers. The slab's free faces can set its gap. The melt's height is fixed by an assumed volume for each oxide, which the added thickness mostly repeats.", "note": "This is one small glass. Its step scatters from glass to glass by 0.6 to 1.2 V, depending on the layer, so only the mean of many is a prediction. A state's shares are of its weight inside VASP's PAW spheres, and another division would give other shares.", "zero_of_the_shifts": "The blank only adds HfO₂ to HfO₂, which should shift nothing, yet its vacuum step lies 0.26 ± 0.05 V from that of the stack with no layer, for an unknown cause. So the zero of these shifts is unsure by about that much, and those from the blank were mostly more negative than the measured ones.", "threshold_shift_of_all_cells_V": {"mean": -0.349, "standard_error": 0.066, "cells": 128, "mean_from_the_stack_with_no_layer": -0.084}, "r2SCAN": {"vacuum_step_hafnia_less_silica_eV": -0.904, "slab_gap_eV": 2.439, "highest_filled_state_shares": {"Si": 0.0, "O": 0.89, "Hf": 0.1, "Gd": 0.0, "V": 0.01}, "lowest_empty_state_shares": {"Si": 0.0, "O": 0.14, "Hf": 0.06, "Gd": 0.0, "V": 0.79}, "threshold_shift_V": -0.722, "largest_force_left_eV_per_angstrom": 0.109, "dopants": {"Gd": {"effective_coordination_number": 5.13, "oxygen_bond_angstrom": 2.283, "share_of_its_oxygens_on_Si": 0.52, "share_of_its_oxygens_on_Hf": 0.48}, "V": {"effective_coordination_number": 3.87, "oxygen_bond_angstrom": 1.745, "share_of_its_oxygens_on_Si": 0.22, "share_of_its_oxygens_on_Hf": 0.67}}, "Si_O_Si_bridges": 40, "oxygens_on_one_Si": 16, "O_O_bonds": 0}, "structure_from_the_learned_potentials": {"cell_angstrom": [10.5, 10.5, 30.0], "elements": "Si Si O O Si O O Si O Si Si Si O O O O Si Si O O O O Si O O O O O Si O Si O O O O O Si O Si O Si O O O O O O O O O Si O Si Si Si Si O Si O O O O O Si Si O O O O O O Si O O O O O O Hf O O O O O Hf O O Hf O Hf O O Hf O O O Hf Hf O Hf Hf O O Hf O O O O Hf Hf O Hf Hf Hf O O O O Hf O O O O O O O Hf O Hf Hf O O Hf O O O O Hf Hf Hf O Hf O O Gd O O Gd O O V Gd O O O Gd Gd O Gd O O O V O O O", "tags": "1001111011100101110100101010010110101001110001111110100011100001001110101122122121122222211111211212222112122221212111122211111121222121212111221111111111111111111111", "positions_angstrom": [[3.817, 0.625, 17.569], [10.06, 7.42, 6.537], [2.42, 7.739, 7.676], [3.39, 8.009, 10.02], [8.629, 9.898, 13.672], [10.428, 3.496, 9.205], [8.584, 4.859, 10.439], [6.4, 3.985, 7.084], [6.664, 0.942, 11.146], [3.219, 0.503, 12.234], [6.339, 1.434, 12.638], [7.18, 6.887, 6.231], [9.618, 8.591, 7.589], [3.758, 9.488, 12.246], [2.889, 2.609, 8.6], [1.851, 5.852, 10.923], [8.937, 6.077, 11.469], [8.763, 3.699, 9.296], [6.654, 5.325, 6.141], [9.879, 5.549, 12.652], [2.307, 5.9, 5.88], [6.117, 7.909, 5.5], [2.136, 5.159, 16.169], [0.992, 3.598, 7.074], [1.885, 4.117, 14.938], [8.722, 7.001, 5.671], [9.572, 9.69, 12.312], [6.251, 1.048, 8.648], [8.091, 9.01, 7.954], [3.321, 0.75, 16.032], [3.432, 8.661, 8.526], [2.437, 0.776, 10.822], [2.236, 0.92, 13.447], [0.709, 1.144, 8.521], [4.405, 4.279, 10.13], [4.889, 4.062, 7.653], [6.998, 7.259, 13.43], [2.571, 5.163, 8.354], [4.986, 8.916, 6.125], [9.568, 7.445, 10.79], [1.604, 0.167, 9.51], [1.329, 8.19, 11.925], [0.806, 8.001, 5.633], [0.138, 6.085, 7.298], [6.625, 2.439, 6.503], [5.6, 8.09, 13.442], [0.49, 9.621, 10.039], [7.413, 6.627, 11.954], [6.475, 3.015, 13.062], [8.376, 2.139, 9.67], [2.488, 7.272, 11.15], [2.778, 10.134, 8.519], [10.41, 8.743, 11.276], [1.266, 2.675, 8.409], [3.678, 4.028, 8.72], [6.469, 0.862, 7.023], [0.854, 6.092, 16.312], [4.013, 8.305, 13.317], [3.221, 9.809, 18.331], [7.447, 4.266, 8.283], [7.717, 10.283, 6.967], [4.834, 8.659, 7.732], [3.55, 8.438, 5.439], [7.412, 0.832, 9.733], [1.484, 5.181, 7.128], [7.299, 7.582, 7.717], [3.435, 4.038, 12.839], [8.003, 9.808, 9.425], [7.352, 0.457, 13.494], [5.354, 0.035, 6.098], [3.511, 6.945, 12.475], [2.321, 7.546, 6.061], [5.107, 8.719, 16.647], [9.335, 6.031, 18.22], [3.646, 4.331, 24.51], [6.091, 7.826, 24.558], [1.3, 8.726, 16.664], [6.411, 6.074, 22.746], [7.528, 0.826, 23.026], [0.658, 1.391, 16.879], [3.69, 6.07, 22.55], [7.748, 10.417, 18.616], [6.682, 2.778, 17.785], [8.945, 9.573, 22.549], [7.528, 4.325, 23.032], [8.899, 7.826, 24.506], [3.645, 0.826, 24.501], [2.279, 7.823, 23.027], [6.086, 0.821, 24.551], [8.314, 4.278, 17.952], [4.922, 0.758, 20.414], [2.468, 0.749, 20.978], [6.368, 6.967, 19.5], [1.117, 2.552, 19.492], [8.892, 0.828, 24.502], [6.67, 5.845, 14.158], [9.388, 6.113, 20.344], [10.193, 6.073, 24.135], [7.787, 1.006, 20.944], [2.28, 4.325, 23.032], [4.944, 9.571, 24.129], [6.41, 2.576, 22.743], [1.165, 9.574, 22.748], [3.462, 2.419, 20.423], [10.407, 3.76, 17.559], [6.09, 4.321, 24.561], [8.427, 3.21, 15.922], [8.938, 2.579, 22.549], [4.942, 6.072, 24.137], [2.276, 0.826, 23.03], [3.689, 2.582, 22.551], [3.243, 8.012, 16.669], [7.531, 7.823, 23.031], [8.837, 9.658, 20.287], [1.16, 6.073, 22.74], [7.153, 7.95, 17.971], [2.564, 7.108, 18.318], [7.852, 7.719, 20.851], [6.494, 1.584, 19.409], [8.897, 4.331, 24.507], [3.692, 9.571, 22.545], [1.159, 2.574, 22.74], [8.735, 2.426, 18.926], [7.517, 5.228, 19.732], [0.86, 6.155, 19.765], [2.545, 7.959, 20.956], [9.766, 2.274, 20.612], [9.944, 8.34, 19.317], [10.192, 9.573, 24.136], [2.862, 6.166, 20.161], [0.841, 7.821, 24.557], [0.835, 0.826, 24.559], [4.941, 2.574, 24.136], [10.313, 0.375, 20.438], [0.84, 4.322, 24.558], [2.652, 4.27, 20.891], [3.648, 7.824, 24.5], [0.512, 7.231, 18.006], [10.19, 2.574, 24.134], [6.828, 4.13, 15.18], [5.24, 8.431, 20.134], [3.692, 9.622, 20.405], [6.415, 9.572, 22.738], [8.938, 6.076, 22.549], [4.907, 4.102, 17.82], [3.478, 6.085, 15.992], [5.239, 3.183, 19.862], [1.342, 10.362, 15.269], [9.63, 0.008, 14.806], [9.77, 4.268, 20.765], [1.213, 2.817, 17.833], [8.795, 1.224, 16.808], [6.784, 5.16, 16.905], [5.055, 3.435, 15.607], [3.111, 8.583, 14.614], [5.166, 4.732, 11.974], [1.507, 5.222, 12.95], [3.372, 2.017, 18.302], [3.466, 2.603, 14.456], [4.646, 1.3, 12.712], [8.09, 8.352, 13.927], [5.448, 0.485, 17.812], [6.531, 9.448, 17.33], [7.415, 10.045, 16.083], [2.494, 4.166, 17.451], [4.685, 5.861, 19.214]]}, "structure_after_r2SCAN": {"cell_angstrom": [10.5, 10.5, 30.0], "elements": "Si Si O O Si O O Si O Si Si Si O O O O Si Si O O O O Si O O O O O Si O Si O O O O O Si O Si O Si O O O O O O O O O Si O Si Si Si Si O Si O O O O O Si Si O O O O O O Si O O O O O O Hf O O O O O Hf O O Hf O Hf O O Hf O O O Hf Hf O Hf Hf O O Hf O O O O Hf Hf O Hf Hf Hf O O O O Hf O O O O O O O Hf O Hf Hf O O Hf O O O O Hf Hf Hf O Hf O O Gd O O Gd O O V Gd O O O Gd Gd O Gd O O O V O O O", "tags": "1001111011100101110100101010010110101001110001111110100011100001001110101122122121122222211111211212222112122221212111122211111121222121212111221111111111111111111111", "positions_angstrom": [[3.712, 0.169, 17.61], [10.06, 7.42, 6.537], [2.42, 7.739, 7.676], [3.354, 7.956, 9.996], [8.55, 9.659, 13.655], [10.422, 3.476, 9.187], [8.573, 4.776, 10.447], [6.4, 3.985, 7.084], [6.681, 0.867, 11.152], [3.211, 0.298, 12.247], [6.303, 1.249, 12.661], [7.18, 6.887, 6.231], [9.618, 8.591, 7.589], [3.804, 9.301, 12.276], [2.889, 2.609, 8.6], [1.775, 5.742, 10.849], [8.902, 6.01, 11.45], [8.758, 3.662, 9.284], [6.654, 5.325, 6.141], [9.867, 5.546, 12.635], [2.307, 5.9, 5.88], [6.117, 7.909, 5.5], [1.818, 4.709, 16.06], [0.992, 3.598, 7.074], [1.528, 3.737, 14.78], [8.722, 7.001, 5.671], [9.502, 9.538, 12.293], [6.251, 1.048, 8.648], [8.091, 9.01, 7.954], [3.212, 0.356, 16.08], [3.432, 8.661, 8.526], [2.431, 0.632, 10.845], [2.206, 0.624, 13.464], [0.709, 1.144, 8.521], [4.386, 4.255, 10.141], [4.889, 4.062, 7.653], [6.97, 7.001, 13.464], [2.571, 5.163, 8.354], [4.986, 8.916, 6.125], [9.486, 7.375, 10.718], [1.573, 0.126, 9.508], [1.284, 8.093, 11.848], [0.806, 8.001, 5.633], [0.138, 6.085, 7.298], [6.625, 2.439, 6.503], [5.53, 7.752, 13.498], [0.435, 9.585, 10.01], [7.355, 6.458, 11.953], [6.499, 2.81, 13.114], [8.372, 2.103, 9.643], [2.434, 7.153, 11.073], [2.778, 10.134, 8.519], [10.358, 8.652, 11.218], [1.266, 2.675, 8.409], [3.678, 4.028, 8.72], [6.469, 0.862, 7.023], [0.54, 5.586, 16.386], [3.967, 8.077, 13.319], [3.111, 9.348, 18.365], [7.447, 4.266, 8.283], [7.717, 10.283, 6.967], [4.834, 8.659, 7.732], [3.55, 8.438, 5.439], [7.408, 0.803, 9.734], [1.484, 5.181, 7.128], [7.299, 7.582, 7.717], [3.409, 3.864, 12.899], [7.991, 9.781, 9.422], [7.247, 0.188, 13.498], [5.354, 0.035, 6.098], [3.431, 6.782, 12.407], [2.321, 7.546, 6.061], [4.973, 8.223, 16.69], [9.22, 5.571, 18.305], [3.584, 3.847, 24.528], [6.03, 7.342, 24.575], [1.196, 8.239, 16.646], [6.35, 5.59, 22.763], [7.466, 0.342, 23.043], [0.54, 0.919, 16.911], [3.629, 5.587, 22.567], [7.641, 9.936, 18.652], [6.61, 2.255, 17.778], [8.883, 9.089, 22.566], [7.467, 3.841, 23.049], [8.837, 7.342, 24.524], [3.583, 0.343, 24.518], [2.218, 7.339, 23.045], [6.025, 0.337, 24.568], [8.219, 3.829, 18.014], [4.84, 0.265, 20.416], [2.403, 0.279, 21.004], [6.271, 6.476, 19.564], [1.028, 2.066, 19.52], [8.831, 0.344, 24.52], [6.726, 5.576, 14.2], [9.305, 5.62, 20.395], [10.131, 5.59, 24.152], [7.702, 0.52, 20.971], [2.218, 3.841, 23.049], [4.883, 9.088, 24.147], [6.348, 2.092, 22.761], [1.103, 9.09, 22.765], [3.416, 1.939, 20.473], [10.304, 3.291, 17.602], [6.029, 3.837, 24.579], [8.33, 2.856, 15.946], [8.877, 2.095, 22.567], [4.88, 5.588, 24.155], [2.215, 0.342, 23.048], [3.628, 2.098, 22.569], [3.098, 7.548, 16.641], [7.47, 7.339, 23.049], [8.752, 9.182, 20.322], [1.099, 5.589, 22.758], [7.037, 7.461, 18.034], [2.476, 6.549, 18.251], [7.774, 7.24, 20.881], [6.423, 1.091, 19.43], [8.835, 3.847, 24.525], [3.631, 9.087, 22.563], [1.098, 2.09, 22.758], [8.604, 1.985, 18.991], [7.43, 4.741, 19.801], [0.77, 5.705, 19.789], [2.477, 7.474, 20.963], [9.689, 1.8, 20.633], [9.862, 7.901, 19.335], [10.13, 9.089, 24.154], [2.765, 5.692, 20.156], [0.78, 7.338, 24.575], [0.774, 0.342, 24.576], [4.88, 2.09, 24.154], [10.214, -0.094, 20.473], [0.778, 3.838, 24.575], [2.597, 3.798, 20.89], [3.587, 7.341, 24.517], [0.394, 6.765, 18.044], [10.129, 2.09, 24.152], [6.796, 3.82, 15.186], [5.143, 7.943, 20.159], [3.598, 9.147, 20.435], [6.354, 9.088, 22.755], [8.877, 5.592, 22.566], [4.82, 3.598, 17.834], [3.071, 5.719, 15.707], [5.186, 2.687, 19.891], [1.264, 9.954, 15.259], [9.52, -0.27, 14.823], [9.713, 3.789, 20.794], [1.122, 2.326, 17.844], [8.648, 0.813, 16.813], [6.683, 4.718, 16.978], [5.04, 3.074, 15.569], [3.033, 8.295, 14.606], [5.167, 4.564, 12.04], [1.507, 5.152, 12.962], [3.287, 1.572, 18.356], [3.288, 2.37, 14.522], [4.614, 1.138, 12.697], [8.059, 8.108, 13.91], [5.346, 0.01, 17.832], [6.415, 8.96, 17.378], [7.304, 9.555, 16.11], [2.387, 3.61, 17.187], [4.594, 5.379, 19.242]]}, "run_times": ["melt and quench of 2 cells with the learned potential PET-MAD, 64 runs (166 atoms): 2,123 to 7,068 s each on 4 vCPUs (AMD EPYC, Intel Xeon).", "r²SCAN relaxation in VASP, 128 runs (166 atoms): 1,186 to 7,533 s each on 16 vCPUs (AMD EPYC, Intel Xeon).", "HSE06 single point in VASP, 4 runs (166 atoms): 1,596 to 2,105 s each on 16 vCPUs (AMD EPYC)."]}